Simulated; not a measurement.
{"material": "amorphous Si₄₈Y₃₆Al₁₆ oxide", "nominal_atomic_percent": {"Al": 5.84, "O": 63.5, "Si": 17.52, "Y": 13.14}, "how_its_cells_were_made": "The learned potential PET-MAD-S 1.6 cooled 6 melts of about 100 atoms (starting temperature 3800 to 4400 K) at 85 to 97 K/ps, with its pressure corrected to DFT's, to 45% of their starting temperature, and then to 300 K in a few ps. VASP, in r²SCAN+rVV10 without spin, then relaxed each glass's atoms and volume at 0 K. Springs kept the hot anions from pairing. So fast a quench leaves more disorder than a real glass has, and the composition may really crystallise or unmix.", "cell": "Number 5 of 6. One cell's values scatter about the glass's.", "atoms_in_the_cell": {"Al": 7, "O": 64, "Si": 17, "Y": 13}, "structure": {"method": "A learned potential's quench, last relaxed in r²SCAN+rVV10 by our DFT code.", "cubic_cell_side_angstrom": 10.852, "positions_angstrom": {"Al": [[7.35, 2.71, 10.74], [7.09, 8.37, 2.45], [8.0, 6.33, 9.6], [3.82, 0.7, 5.55], [10.1, 1.9, 10.73], [10.56, 6.18, 7.96], [10.01, 6.82, 2.77]], "O": [[3.11, 10.61, 6.91], [7.46, 1.19, 3.03], [9.91, 9.11, 4.79], [3.21, 4.06, 0.62], [7.16, 8.99, 7.13], [3.78, 7.18, 0.0], [0.06, 10.3, 6.81], [10.09, 7.94, 1.16], [8.99, 5.53, 8.44], [5.88, 4.57, 4.47], [0.63, 1.13, 9.91], [4.56, 2.24, 5.79], [0.68, 7.8, 3.1], [8.35, 7.37, 3.07], [1.32, 10.13, 0.9], [6.43, 8.8, 4.06], [1.17, 1.75, 2.71], [4.7, 9.45, 8.79], [3.23, 8.3, 2.34], [4.47, 9.76, 0.77], [6.42, 0.76, 8.18], [1.99, 5.99, 1.91], [10.25, 7.66, 6.94], [6.98, 1.05, 0.41], [10.42, 1.88, 7.21], [0.97, 4.23, 4.39], [6.07, 3.37, 9.8], [8.38, 5.4, 0.16], [2.05, 9.97, 9.14], [5.8, 7.58, 1.55], [4.79, 4.95, 6.77], [2.14, 1.49, 5.27], [4.08, 1.56, 1.16], [2.47, 5.91, 6.53], [1.1, 5.18, 8.63], [3.56, 5.27, 9.06], [10.67, 3.54, 0.4], [6.31, 6.33, 9.31], [9.11, 3.74, 4.69], [4.4, 8.16, 5.62], [2.62, 3.46, 7.29], [5.64, 3.73, 1.63], [8.28, 3.28, 1.39], [9.51, 0.81, 1.18], [10.15, 5.19, 2.12], [3.39, 3.3, 3.06], [10.37, 9.65, 9.97], [4.11, 10.42, 4.13], [5.67, 10.58, 5.91], [10.35, 1.03, 4.72], [8.79, 2.51, 9.7], [3.68, 1.54, 8.94], [7.0, 3.66, 6.74], [1.59, 8.44, 5.68], [8.32, 0.41, 6.39], [0.11, 7.11, 9.67], [1.36, 10.37, 3.69], [9.99, 6.23, 4.51], [10.49, 4.84, 6.62], [8.43, 7.97, 9.89], [2.85, 6.68, 4.35], [7.95, 9.76, 1.83], [6.9, 6.34, 6.28], [3.09, 7.96, 7.61]], "Si": [[4.14, 3.11, 1.62], [3.25, 9.51, 8.11], [0.08, 8.83, 6.03], [4.36, 8.19, 1.11], [5.18, 9.4, 4.85], [2.16, 7.19, 2.97], [6.93, 10.61, 7.03], [7.92, 0.52, 1.66], [1.04, 1.03, 4.16], [9.36, 4.42, 0.94], [0.91, 10.4, 10.23], [10.38, 4.72, 5.01], [2.83, 7.43, 5.9], [9.92, 0.66, 6.27], [9.93, 8.15, 10.41], [6.22, 4.9, 6.0], [2.52, 4.96, 7.87]], "Y": [[5.52, 7.52, 7.75], [5.11, 0.43, 10.1], [8.33, 7.65, 5.33], [1.96, 6.03, 10.53], [5.07, 2.86, 7.85], [8.95, 3.49, 7.6], [1.3, 3.85, 2.27], [10.45, 9.75, 2.51], [1.8, 1.45, 7.83], [3.35, 4.03, 5.11], [5.17, 5.21, 10.75], [7.33, 3.26, 3.47], [2.99, 10.79, 2.18]]}}, "density": {"method": "The volume that VASP's r²SCAN+rVV10 gave after the learned potential's quench.", "known_error": "It was 4% from the measured density (root mean square) in 45 oxide glasses and dense films.", "g_per_cm3": 3.7}, "thermal_conductivity": {"method": "Calculated by the harmonic theory of Allen and Feldman, in r²SCAN+rVV10 without spin, by our plane-wave PAW DFT code. That relaxed the cell's atoms again at its volume, to 0.003 eV/Å, and found its force constants by perturbation theory, at 500 eV and Γ. They were interpolated to 4×4×4 wavevectors, with the long-ranged forces of the Born charges. A mode's diffusivity sums its couplings to the others by the heat flux, and we gave that sum's delta function a Gaussian's standard deviation of 1.3 meV, which is four spacings of the lower half of the modes. The modes have Bose–Einstein statistics, and the structure is frozen at every temperature. Anharmonicity, the long free paths of sound waves, any electrons' heat and a film's interfaces are left out.", "known_error": "It usually reads low, and it failed its check on films. For about 55 bulk oxide glasses at room temperature, it gave a median 0.8 of the measured value, and 0.65 to 1.1 for eight in ten. About a quarter of those were measured as diffusivities, which we multiplied by our own heat capacities. For 19 oxide and nitride films the median was 0.8 too, but that range was 0.5 to 1.6, and it predicted the changes between one laboratory's films no better than assuming none. In–Zn and In–Ga–Zn oxides read 0.45 to 0.75, and no oxide of Hf or Zr could be checked. Other temperatures are nearly unchecked, and the cold values can be much lower still, as Si₃N₄'s was at 100 K.", "cautions": ["Some of these results are doubtful; see the notes after them."], "at_300_k_w_per_m_k": 0.851, "along_x_y_and_z_at_300_k_w_per_m_k": [0.886, 0.789, 0.878], "by_temperature_w_per_m_k": {"100 K": 0.426, "150 K": 0.593, "200 K": 0.709, "250 K": 0.791, "300 K": 0.851, "400 K": 0.931, "500 K": 0.98, "600 K": 1.01}, "notes_on_the_results": {"cautions": ["In this cell, some interpolated modes away from Γ are imaginary, and are left out."]}}, "dielectric_response": {"method": "Perturbation theory in r²SCAN+rVV10 by our DFT code, on a shifted 2×2×2 mesh, with the ions' part from the harmonic modes at Γ. One soft mode can dominate that part in a cell.", "known_error": "These weren't themselves checked against measurements. In 356 oxide cells both constants were a median 2% above those of a method in VASP, whose static constant erred by about 25% against measured oxides. That one was 1.6 to 1.8 times too high for five of nine films with much La or Zr, and only 0.4 to 0.6 of the four highest measured constants, those of Nb₂O₅, SrTa₂O₆, LaLuO₃ and a bismuth borate.", "electronic_dielectric_constant": 2.97, "static_dielectric_constant": 10.5, "mean_born_charges_e": {"Al": 2.82, "O": -1.92, "Si": 3.24, "Y": 3.67}}, "run_times": ["r²SCAN+rVV10 relaxation, perturbation theory with a field and Allen–Feldman sums in our DFT code (101 atoms): 335 s on 16 vCPUs (AMD EPYC)."]}